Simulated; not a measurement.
{"formula": "AuRhS2", "space_group": "R-3m", "property": "electric field gradients and quadrupole couplings", "method": {"name": "r²SCAN", "program": "dft", "known_error": "These runs use's own PAW data, which differ from the ground state's."}, "notes": ["The gradients are for atoms at rest. Vzz is the tensor's principal value of largest size. A coupling is the size of eQVzz/h, for the isotope's tabulated quadrupole moment Q (Stone, IAEA, INDC(NDS)-0833, 2021).", "Spin–orbit coupling is left out, which can move the gradients at and beside Au. In our tests it moved some heavy elements' by next to nothing, and Bi's in Bi₂Se₃ by over half."], "values": {"sites": {"Au": {"Vzz_1e21_V_per_m2": -48.5, "asymmetry": 0.0, "Vzz_axis": "along c (towards a neighbouring S)", "isotope": "197Au", "quadrupole_coupling_size_MHz": 641, "highest_NQR_line_MHz": 321}, "Rh": {"Vzz_1e21_V_per_m2": 5.72, "asymmetry": 0.0}, "S": {"Vzz_1e21_V_per_m2": 3.3, "asymmetry": 0.0, "isotope": "33S", "quadrupole_coupling_size_MHz": 5.53, "highest_NQR_line_MHz": 2.77}}}, "structure": {"cell": {"a": 3.548, "c": 20.897}, "sites": [["Au", "3a", 0, 0, 0], ["Rh", "3b", 0, 0, 0.5], ["S", "6c", 0, 0, 0.1099]], "relaxed_in": "r²SCAN", "starting_structure": "a calculated one from the Open Quantum Materials Database"}, "ground_state": {"method": "r²SCAN", "program": "dft", "energy_above_hull_meV_per_atom": 0, "magnetic_order": "none"}, "notes_on_the_results": {"notes": ["By Löwdin's projections in the DFT code, Au's d orbitals hold 9.66 electrons, and dxy + dx²−y² − (dxz + dyz)/2 − dz² is +0.26, with z along the axis of Vzz. These counts move charge from anions to cations, so they compare only between sites with like neighbours, and to about 0.03 electron. A positive imbalance makes Vzz more positive, but uneven p orbitals, which aren't counted, often outweigh it.", "The gradient at Au is less sure than the known error says. Those of linear gold(I) were 11 to 38% too small, and those of square-planar gold(III) up to 1.9 mm/s off, most of all where the measured one is near zero.", "The remaining notes are on the crystal's structure and ground state.", "The crystal's relaxation began in space group P2_1/m with 8 atoms in the primitive cell, and ended within 0.03 Å of the higher symmetry of space group R-3m.", "At its size, the gap in r²SCAN is typically 20 to 40% too narrow, by our tests, and can be under half the real one."]}, "run_times": {"this_property": ["r²SCAN single point with electric field gradients (4 atoms, 578 k-points): 14 s on 4 vCPUs (Intel Xeon).", "r²SCAN single point (4 atoms, 578 k-points): 4 s on 4 vCPUs (AMD EPYC).", "Together these used 72 vCPU-seconds."]}}